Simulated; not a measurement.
{"property": "XPS core-level shifts at a defect", "host": "monoclinic HfO₂", "formula": "HfO2", "space_group": "P2_1/c", "defect": "Ba on a site of Hf next to Nb on a site of Hf", "symbol": "Ba_Hf–Nb_Hf(-1)", "charge": -1, "series": ["Core-level shifts of Ba in monoclinic HfO₂", "Core-level shifts of Nb in monoclinic HfO₂", "Core-level shifts of the host's atoms around a guest on a site of Hf next to Nb on a site of Hf in monoclinic HfO₂"], "method": "Every value is calculated by DFT, and not measured, in the plane-wave PAW program VASP 6.6.1. The cell has 144 sites, on a lattice from r²SCAN in our DFT code, with one mean-value k-point, a cutoff of 410 eV and the PAW files Ba_sv, Hf_sv_GW, Nb_sv and O. The start is the lowest state of this charge in an earlier search of many sites, shapes and spins, in r²SCAN and HSE06. Its relaxation is in the meta-GGA r²SCAN, as a closed shell. That state's bonds, charges and core levels are used to choose at most three atoms, within 5.5 Å of the defect. On that structure, r²SCAN, the screened hybrid HSE06 and the GGA PBEsol give each one's binding energy as the difference of two total energies (ΔSCF), without and with a whole core hole. Its electron leaves the cell, the valence electrons relax, and the atoms and the other core electrons are held. The hole has no spin, and there is no spin–orbit coupling. Such an energy holds a constant of the PAW file, so only its shift is given, from a reference in the same supercell. Our own code aligns each cell with the perfect one by its far atoms' core levels, and takes out the potential of a charged defect's images, as Kumagai and Oba's point charges (Phys. Rev. B 89, 195205) in the crystal's calculated static permittivity. Bader charges are from critic2, with the smooth valence density summed in the whole density's basins, so they can differ from all-electron ones. The warm-ups start from neutral atoms' density, which in a charged cell draws a harmless warning from VASP's mixer (BRMIX).", "definitions": "A positive shift is to a higher binding energy. It's that between two peaks of one sample, with one Fermi level, in the limit of few defects. A defect that moves the Fermi level also moves all the peaks together, which isn't counted. A charged defect's own potential is counted, with no screening by free carriers or by a nearby defect of the other sign. The initial-state part is from the Kohn–Sham core level in the ground state, and the screening part is the rest, which is negative where the electrons screen the hole better than at the reference. The final state is the one that an SCF with a closed shell reached, and there are no satellites, widths or intensities. Few atoms lie beside a dilute defect, so a shift doesn't show that its peak could be seen. A small v is a vacancy.", "lab_check": "This method missed its lab check, whose mark was a mean miss of 25%. On 36 shifts of a host's atom with one or two known bonds changed, r²SCAN's mean miss was 0.63 eV, or 56% of the measured shifts' mean size (59% in HSE06 and 52% in PBEsol). Of the 34 that were measured at 0.3 eV or more, it gave 33 the right sign and 1 almost no shift, but it gave the smaller shift of Si–H in silicon the wrong sign. All are lines of O, C, Si, Ge or As, so no metal's line was checked, and none was measured at a lone defect in a bulk crystal. They are of the same bond at a surface, at an interface or in a film, where its strain, screening and charge differ. Our shift was too large in 13 of the 14 where our defect was charged (mostly O–H), and too small in 15 of the 22 where it was neutral. On 6 shifts between two forms of a guest, mostly in heavily doped or implanted samples, r²SCAN's mean miss was 2.55 eV (89%), with every sign right. Most of that miss is from two shifts in SiO₂ between forms of opposite charge, which it made about 2.5 times too large.", "known_error": "In our tests in r²SCAN, a cell about twice as large moved 35 shifts at 16 charged defects by a mean 0.02 eV (1.5% of their mean size) and at most 0.08, and 12 shifts at 6 neutral ones by a mean 0.04 eV (6%) and at most 0.15, at a deep defect in silicon. A cutoff of 600 eV with harder PAW files for the light elements moved 20 shifts by a mean 0.01 eV (0.7%). Like atoms' core levels in the perfect cells differ by up to 0.04 eV, and mostly by under 0.01, so a shift of under 0.1 eV means little. Searching 61 defects again, with three times the random moves, found a lower state at 7 of their 183 stable charges (4%).", "lines": [{"line": "Ba 3d", "atom": "Ba1", "which": "the defect's own Ba", "neighbours_in_r²SCAN": "8 O at 2.36 to 3.36 Å", "Bader_charge_in_r²SCAN_e": 1.57, "against": "the line of Ba_Hf(-2) in the same crystal", "shift_eV": {"r²SCAN": 0.33, "HSE06": 0.34, "PBEsol": 0.32}, "agreement_between_methods": "The three methods agree on the sign. They span 0.02 eV, or 6% of their mean size.", "parts_in_r²SCAN_eV": {"initial_state": 0.33, "screening": 0.0}, "alignment_and_images_included_in_r²SCAN_eV": 0.19, "reference_sites_in_r²SCAN": [{"neighbours": "7 O at 2.36 to 2.61 Å", "Bader_charge_e": 1.56}]}, {"line": "Nb 3d", "atom": "Nb2", "which": "the defect's own Nb", "neighbours_in_r²SCAN": "7 O at 1.87 to 2.37 Å", "Bader_charge_in_r²SCAN_e": 2.79, "against": "the line of Nb_Hf(+1) in the same crystal", "shift_eV": {"r²SCAN": -0.75, "HSE06": -0.77, "PBEsol": -0.72}, "agreement_between_methods": "The three methods agree on the sign. They span 0.05 eV, or 7% of their mean size.", "parts_in_r²SCAN_eV": {"initial_state": -0.79, "screening": 0.04}, "alignment_and_images_included_in_r²SCAN_eV": -0.38, "reference_sites_in_r²SCAN": [{"neighbours": "7 O at 1.93 to 2.24 Å", "Bader_charge_e": 2.83}]}, {"line": "O 1s", "atom": "O3", "which": "the O whose bonds the defect changes most, or one of several such, which is on or near a site of its own, 1.9 Å from the nearest part of the defect", "neighbours_in_r²SCAN": "1 Nb at 1.87 Å, 1 Hf at 2.13 Å and 1 Ba at 2.59 Å", "Bader_charge_in_r²SCAN_e": -1.17, "against": "the line of O on the same kind of site in the perfect crystal", "shift_eV": {"r²SCAN": -0.07, "HSE06": -0.06, "PBEsol": -0.08}, "shift_from_the_mean_line_of_all_its_sites_eV": {"r²SCAN": -0.31, "HSE06": -0.32, "PBEsol": -0.32}, "agreement_between_methods": "The three methods agree that it's within 0.1 eV of zero. They span 0.02 eV.", "parts_in_r²SCAN_eV": {"initial_state": 0.32, "screening": -0.39}, "alignment_and_images_included_in_r²SCAN_eV": -0.19, "reference_sites_in_r²SCAN": [{"share": 0.5, "neighbours": "4 Hf at 2.14 to 2.25 Å", "Bader_charge_e": -1.35, "shift_from_the_mean_eV": 0.24}, {"is_this_atom's": true, "share": 0.5, "neighbours": "3 Hf at 2.04 to 2.14 Å", "Bader_charge_e": -1.29, "shift_from_the_mean_eV": -0.24}]}], "structure_in_r²SCAN": {"shape": "One Ba lies on a 7-fold site of Hf, with 8 O at 2.36 to 3.36 Å. One Nb lies on a 7-fold site of Hf, with 7 O at 1.87 to 2.37 Å. Those two atoms are 3.37 Å apart.", "largest_force_eV_per_Å": 0.03, "triplet_above_the_closed_shell_at_this_structure_and_k_point_eV": 3.66, "nearest_and_most_shifted_atoms": {"columns": "atom, x, y and z (Å from the defect's middle), Bader charge (e), and initial-state shift (eV; Ba 3d, Hf 4f, Nb 3d and O 1s) from its own site in the perfect crystal, or for one of the defect's own atoms from its reference", "rows": ["Ba1 -1.171 0.143 -1.200 +1.57 +0.33", "Nb2 1.172 -0.143 1.201 +2.79 -0.79", "O3 -0.358 0.924 1.137 -1.17 +0.32", "O4 0.894 -0.807 -0.563 -1.22 +0.01", "O5 0.011 -1.617 1.798 -1.25 +0.36", "O6 1.868 1.331 2.518 -1.32 +0.07", "O7 2.275 -1.133 2.724 -1.32 +0.21", "O8 2.258 1.445 -0.057 -1.35 -0.17", "O9 3.030 -1.233 0.215 -1.32 -0.67", "O10 -0.132 2.202 -1.803 -1.27 -0.91", "O11 -2.176 -1.395 -2.747 -1.33 -0.62", "O12 -2.579 -1.426 0.212 -1.33 -0.51", "O13 -2.551 1.489 -2.896 -1.35 -0.69", "O14 -2.963 1.537 0.059 -1.35 -0.58", "Hf15 0.738 -2.290 3.725 +2.64 -0.08", "O16 0.804 -1.559 -3.324 -1.31 -0.01", "Hf17 1.636 2.948 -1.534 +2.61 -0.43", "O18 -4.436 -1.540 -3.401 -1.28 -0.50"]}, "references": {"Ba_Hf(-2)": "One Ba lies on a 7-fold site of Hf, with 7 O at 2.36 to 2.61 Å.", "Nb_Hf(+1)": "One Nb lies on a 7-fold site of Hf, with 7 O at 1.93 to 2.24 Å."}, "primitive_cell_Å": ["5.1136 0.0000 -0.0068", "0.0000 5.1816 0.0000", "-0.8647 0.0000 5.2237"], "supercell_matrix": [[-1, 2, -1], [1, 2, 1], [2, -1, -1]], "nearest_image_Å": 12.4}, "run_times": ["r²SCAN relaxation in VASP, with core levels and a triplet's single point, 3 runs (144 atoms): 909 to 2,510 s each on 16 vCPUs (AMD EPYC, Intel Xeon).", "r²SCAN relaxation of the perfect cell in VASP, with core levels and Bader charges (144 atoms): 341 s on 16 vCPUs (AMD EPYC).", "r²SCAN single point in VASP, and its Bader charges in critic2, 4 runs (144 atoms): 223 to 406 s each on 16 vCPUs (AMD EPYC, Intel Xeon).", "r²SCAN single points without a core hole and with each, in VASP, from a semilocal warm-up, 4 runs (144 atoms): 470 to 1,261 s each on 16 vCPUs (AMD EPYC, Intel Xeon).", "HSE06 single point without a core hole, in VASP, from a semilocal warm-up, 4 runs (144 atoms): 1,096 to 2,095 s each on 16 vCPUs (AMD EPYC, Intel Xeon).", "HSE06 single point with a core hole, in VASP, from a semilocal warm-up, 7 runs (144 atoms): 1,254 to 3,436 s each on 16 vCPUs (AMD EPYC, Intel Xeon).", "PBEsol single points without a core hole and with each, in VASP, from a semilocal warm-up, 4 runs (144 atoms): 282 to 631 s each on 16 vCPUs (AMD EPYC, Intel Xeon).", "PBEsol single point without a core hole, in VASP, from a semilocal warm-up (144 atoms): 222 s on 16 vCPUs (AMD EPYC)."]}